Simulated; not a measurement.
{"material": "amorphous Hf₅₃Si₂₄Al₂₃ oxide", "nominal_atomic_percent": {"Al": 7.97, "Hf": 18.37, "O": 65.34, "Si": 8.32}, "how_its_cells_were_made": "The learned potential PET-MAD-S 1.6 cooled 6 melts of about 99 atoms (starting temperature 4300 to 4500 K) at 95 to 99 K/ps, with its pressure corrected to DFT's, to 45% of their starting temperature, and then to 300 K in a few ps. VASP, in r²SCAN+rVV10 without spin, then relaxed each glass's atoms and volume at 0 K. Springs kept the hot anions from pairing. So fast a quench leaves more disorder than a real glass has, and the composition may really crystallise or unmix.", "cell": "Number 2 of 6. One cell's values scatter about the glass's.", "atoms_in_the_cell": {"Al": 8, "Hf": 18, "O": 64, "Si": 8}, "structure": {"method": "A learned potential's quench, last relaxed in r²SCAN+rVV10 by our DFT code.", "cubic_cell_side_angstrom": 10.549, "positions_angstrom": {"Al": [[10.16, 0.85, 8.89], [9.4, 8.98, 3.66], [8.15, 9.07, 7.88], [7.2, 1.17, 8.7], [9.33, 6.55, 8.14], [4.11, 4.97, 6.73], [6.96, 10.32, 3.06], [5.08, 7.43, 7.14]], "Hf": [[4.63, 2.62, 9.28], [1.43, 5.04, 4.3], [9.18, 0.74, 5.95], [2.34, 7.44, 8.75], [4.02, 0.02, 2.39], [6.18, 2.22, 5.89], [1.61, 2.77, 7.36], [9.04, 3.63, 7.72], [1.23, 9.47, 0.89], [5.18, 5.47, 4.02], [1.88, 1.76, 4.17], [3.03, 9.89, 5.87], [7.95, 6.79, 5.39], [0.48, 7.87, 6.03], [6.15, 9.67, 5.59], [1.27, 2.58, 0.62], [0.35, 6.09, 1.29], [8.78, 8.81, 0.35]], "O": [[10.17, 8.75, 2.01], [8.62, 7.89, 9.15], [7.15, 0.81, 4.65], [5.48, 5.84, 8.01], [2.08, 3.43, 2.66], [9.09, 7.87, 6.76], [5.99, 0.81, 1.89], [8.68, 5.19, 9.32], [2.41, 9.38, 9.78], [3.44, 2.71, 0.6], [8.74, 0.21, 2.78], [0.88, 4.51, 0.35], [10.21, 9.75, 5.07], [7.12, 9.35, 1.38], [8.18, 2.67, 6.13], [6.12, 1.45, 10.12], [7.88, 4.53, 1.27], [1.06, 7.5, 0.1], [10.18, 10.22, 10.32], [4.76, 4.31, 2.42], [7.62, 8.87, 4.24], [4.83, 0.66, 5.98], [6.17, 2.44, 7.89], [3.35, 5.23, 4.95], [10.32, 1.86, 7.12], [6.49, 6.45, 10.42], [10.14, 2.1, 1.5], [3.34, 6.54, 7.2], [4.74, 9.93, 0.28], [7.36, 0.21, 7.09], [8.28, 2.88, 3.18], [3.48, 3.6, 7.78], [8.54, 5.45, 6.83], [6.73, 8.31, 7.08], [10.38, 1.64, 4.13], [4.39, 8.63, 8.48], [10.02, 4.91, 2.92], [8.73, 1.99, 9.05], [2.81, 8.8, 2.09], [5.3, 3.96, 5.62], [0.51, 6.95, 8.06], [2.12, 1.17, 6.13], [1.1, 1.82, 9.31], [9.59, 10.18, 7.73], [3.71, 6.43, 9.94], [1.87, 8.93, 7.15], [8.93, 6.76, 0.87], [4.31, 7.06, 3.24], [7.46, 5.35, 3.79], [0.64, 5.94, 5.71], [1.8, 6.42, 2.71], [1.97, 0.7, 1.55], [9.62, 7.34, 4.29], [3.84, 0.77, 8.73], [5.92, 6.55, 5.55], [5.3, 9.74, 3.63], [2.13, 8.13, 4.62], [1.51, 3.37, 5.37], [2.68, 10.5, 3.99], [3.9, 1.93, 3.2], [4.5, 8.61, 5.9], [7.38, 10.08, 9.65], [5.32, 4.25, 10.04], [0.34, 4.19, 7.85]], "Si": [[7.9, 5.68, 0.13], [5.17, 5.8, 9.64], [3.68, 3.19, 2.17], [2.82, 7.63, 3.23], [8.44, 4.46, 2.81], [3.91, 9.86, 9.38], [9.36, 1.71, 2.84], [6.31, 0.02, 0.44]]}}, "density": {"method": "The volume that VASP's r²SCAN+rVV10 gave after the learned potential's quench.", "known_error": "It was 4% from the measured density (root mean square) in 45 oxide glasses and dense films.", "g_per_cm3": 6.62}, "thermal_conductivity": {"method": "Calculated by the harmonic theory of Allen and Feldman, in r²SCAN+rVV10 without spin, by our plane-wave PAW DFT code. That relaxed the cell's atoms again at its volume, to 0.003 eV/Å, and found its force constants by perturbation theory, at 500 eV and Γ. They were interpolated to 4×4×4 wavevectors, with the long-ranged forces of the Born charges. A mode's diffusivity sums its couplings to the others by the heat flux, and we gave that sum's delta function a Gaussian's standard deviation of 1.4 meV, which is four spacings of the lower half of the modes. The modes have Bose–Einstein statistics, and the structure is frozen at every temperature. Anharmonicity, the long free paths of sound waves, any electrons' heat and a film's interfaces are left out.", "known_error": "It usually reads low, and it failed its check on films. For about 55 bulk oxide glasses at room temperature, it gave a median 0.8 of the measured value, and 0.65 to 1.1 for eight in ten. About a quarter of those were measured as diffusivities, which we multiplied by our own heat capacities. For 19 oxide and nitride films the median was 0.8 too, but that range was 0.5 to 1.6, and it predicted the changes between one laboratory's films no better than assuming none. In–Zn and In–Ga–Zn oxides read 0.45 to 0.75, and no oxide of Hf or Zr could be checked. Other temperatures are nearly unchecked, and the cold values can be much lower still, as Si₃N₄'s was at 100 K.", "at_300_k_w_per_m_k": 0.722, "along_x_y_and_z_at_300_k_w_per_m_k": [0.681, 0.765, 0.72], "by_temperature_w_per_m_k": {"100 K": 0.327, "150 K": 0.463, "200 K": 0.573, "250 K": 0.658, "300 K": 0.722, "400 K": 0.808, "500 K": 0.86, "600 K": 0.892}}, "dielectric_response": {"method": "Perturbation theory in r²SCAN+rVV10 by our DFT code, on a shifted 2×2×2 mesh, with the ions' part from the harmonic modes at Γ. One soft mode can dominate that part in a cell.", "known_error": "These weren't themselves checked against measurements. In 356 oxide cells both constants were a median 2% above those of a method in VASP, whose static constant erred by about 25% against measured oxides. That one was 1.6 to 1.8 times too high for five of nine films with much La or Zr, and only 0.4 to 0.6 of the four highest measured constants, those of Nb₂O₅, SrTa₂O₆, LaLuO₃ and a bismuth borate.", "electronic_dielectric_constant": 3.53, "static_dielectric_constant": 12.6, "mean_born_charges_e": {"Al": 3.0, "Hf": 4.76, "O": -2.15, "Si": 3.49}}, "run_times": ["r²SCAN+rVV10 relaxation, perturbation theory with a field and Allen–Feldman sums in our DFT code (98 atoms): 601 s on 16 vCPUs (AMD EPYC)."]}